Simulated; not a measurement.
{"series": "Thermal ALD from Mo(PF3)6 and (CH3)3CNH2", "what_changes": "the film or its face", "about": "These values are gathered from the members' own records, and the series may have further members that aren't given here. A pair of members is compared in the methods that have both. The methods disagree on it if two put it in opposite orders, each by more than any stated margin, and it's otherwise too close to tell if one is within that margin. Signs are counted likewise. A percentage is null where the mean size is within the margin. Agreement between methods doesn't show that they're right.", "quantities": [{"quantity": "the width of the film's window of self-limited growth up to 400 °C, in K (25 for each temperature in it)", "methods_and_checks": ["Our own mean-field simulations of thermal ALD on one face of the film, every 25 °C from 50 to 650 °C, with rate constants from plane-wave DFT: rev-vdW-DF2's structures and vibrations, and each functional's single points. Doses are 10 Pa of the precursor for 2 s and 100 Pa of each co-reactant for 10 s. optB88-vdW is close kin to rev-vdW-DF2, and RPBE has no dispersion, which can give a molecule a false barrier to landing. The model has only the film's own surface and buries free carbon only where a quantity says so, so it can miss the decomposition that ends a real window. It assumes that by-products never return, so that an uphill cycle can run, that a dose of Si or B limits itself, and that just one layer of a compound film can react in a cycle, and mixes freely. It also assumes that H and a co-reactant's own species don't crowd the precursor's, though in DFT's layers they do. Many windows rest on that, so a note gives rev-vdW-DF2's value with shared crowding where it differs. Each cycle has its own list of steps, whose choice can change a carbon-bearing precursor's growth hundreds of times, and decide whether there is any. A full layer can jam, since a step's products need their whole size in it, which can give a false lack of growth. Growth can be very sensitive to those sizes: making one residue 7% smaller cut one cycle's a hundredfold, and giving fragments that differ only in H their own sizes, in place of one, moved some onsets by over 200 K, in several functionals alike. Growth counts as the film's where it's near its composition, the precursor doesn't go on depositing with its residues, and no one foreign solid stays favoured, with over one atom a nm² of its foreign elements on the face, through all the doses (in unlimited growth, the precursor's) of the last cycle, or of most of the last ones where they swing. One usually is after some dose, so a real film may be impure. Growth doesn't count as self-limited where a longer dose of the precursor, or of a co-reactant with Al or Zn, was found to raise the deposit steeply, to several layers. All four functionals put every checked deposition from a halide, a carbonyl or RuO4 too far uphill, by about half of its enthalpy's mean size, so a lack of growth, or etching, may be false even where they agree. This model missed our pass mark against published processes (70% of each outcome right, and temperatures within 50 K, better than guessing their median and 75% in order). So did an earlier version, whose cases guided its changes. It ran at its own doses, on flat faces, and is fitted to no case, but wasn't built blind to any. Growth counted, self-limited or not, at any temperature that the paper tried, unless one foreign solid stayed favoured. The figures are rev-vdW-DF2's. Its new cases are too few for a pass. Of 6 processes that grew the metal, it grew it in 3, but all of those are just old cases with one more dose. In 6 that grew an oxide or a nitride, it grew no metal, but nothing else either. For 7 precursors, its temperatures of decomposition were a mean 219 K from the published ones (42% of the absolute temperature; +162 K with its sign), or 120 K (23%; +40 K) if their carbon can become graphite, against 85 K for guessing their median. Many of the published ones are only upper bounds, and one is disputed. On the old cases, which are no test of the changes, it grew the metal in 19 of the 24 that did (RPBE in 4, and rev-vdW-DF2 in 2 if every adsorbate crowds every other), and wrongly in 3 of the 11 that didn't. It was off by 78 K (16%; +58 K) in 18 lowest reported temperatures of growth, against 47 K for guessing, and by 267 K (50%; +255 K) in 8 of decomposition, or 126 K (24%; +37 K) with graphite, against 86 K. Temperatures outside 50 to 650 °C count as those ends, and without graphite 9 of the 15 precursors didn't decompose below 650 °C. Most of the processes that grew the metal burn the ligands of Ru, Rh or Ir, and none confirms the model's growth from a chloride, or of a silicide or an aluminide. The model also missed our pass mark on published processes for Co, Cu, Ni, Pt, W and four nitrides, with no silicide or aluminide among them. They were listed beforehand, but the model was then changed after runs on closely related cycles, and a few weren't calculated. In rev-vdW-DF2 it grew the metal in 13 of 15 that did (7 if every adsorbate crowds every other, and 4 in RPBE), though two of those were only a Cu precursor's own decomposition. The count stayed at 13 until more of nitrogen's steps were added, which made it 14, but that came after these results had been seen, so the gain is no test. It grew the metal in just 2 of 12 more that had been set aside as poorer tests. It grew a conducting nitride in 2 of 10 that did, and only from 450 °C. Of 28 that gave an oxide, another nitride or nothing, it wrongly grew the conductor in 11 (4 with that crowding), and nothing in 14. With O₂ or O₃ as the only co-reactant, all 12 processes of Co, Cu, Ni and W really gave oxides, but it gave the metal in 7. It was off by a mean 122 K (23% of the absolute temperature; +89 K with its sign) in 11 lowest reported temperatures of growth, most of all on the nitrides, against 79 K for guessing their median. In 11 temperatures of decomposition, many only bounds and none on Cu or Ni, it was off by 264 K (51%; +264 K), or 135 K (26%; +84 K) with graphite, against 66 K. Those figures count as 650 °C the 2 that didn't grow below that, and the 7 that didn't decompose (1 with graphite)."], "members": [{"member": "Mo(110)", "rev-vdW-DF2": 0.0, "r²SCAN+rVV10": 0.0, "optB88-vdW": 0.0, "RPBE": 0.0}, {"member": "β-Mo₂N(001)", "note": "On a nitride the model has only some of the states through which a real cycle may run, and the metal has to lose its halogens and organic ligands before it joins the film. That can decide the outcome, so a lack of growth may be false.", "rev-vdW-DF2": 0.0, "r²SCAN+rVV10": 0.0, "optB88-vdW": 0.0, "RPBE": 0.0}], "agreement": {"margin": 25.0, "all methods but RPBE": {"on_each_member's_sign": {"agree": 0, "disagree": 0, "too_close_to_tell": 2}, "on_each_pair's_order": {"agree": 0, "disagree": 0, "too_close_to_tell": 1}}, "all methods": {"on_each_member's_sign": {"agree": 0, "disagree": 0, "too_close_to_tell": 2}, "on_each_pair's_order": {"agree": 0, "disagree": 0, "too_close_to_tell": 1}}, "r²SCAN+rVV10 against rev-vdW-DF2": {"on_each_member's_sign": {"agree": 0, "disagree": 0, "too_close_to_tell": 2}, "on_each_pair's_order": {"agree": 0, "disagree": 0, "too_close_to_tell": 1}, "mean_difference": 0.0, "mean_absolute_difference_as_percent_of_the_mean_size": null, "mean_absolute_difference_in_changes_between_members_as_percent_of_their_mean_size": null}, "optB88-vdW against rev-vdW-DF2": {"on_each_member's_sign": {"agree": 0, "disagree": 0, "too_close_to_tell": 2}, "on_each_pair's_order": {"agree": 0, "disagree": 0, "too_close_to_tell": 1}, "mean_difference": 0.0, "mean_absolute_difference_as_percent_of_the_mean_size": null, "mean_absolute_difference_in_changes_between_members_as_percent_of_their_mean_size": null}, "RPBE against rev-vdW-DF2": {"on_each_member's_sign": {"agree": 0, "disagree": 0, "too_close_to_tell": 2}, "on_each_pair's_order": {"agree": 0, "disagree": 0, "too_close_to_tell": 1}, "mean_difference": 0.0, "mean_absolute_difference_as_percent_of_the_mean_size": null, "mean_absolute_difference_in_changes_between_members_as_percent_of_their_mean_size": null}}}]}